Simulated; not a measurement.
{"formula": "SnF4", "space_group": "P2_1/c", "property": "Mössbauer parameters", "of": {"nucleus": "119Sn"}, "method": {"name": "r²SCAN+rVV10", "program": "dft", "known_error": "In our tests its isomer shifts missed 27 measured ones by 0.12 mm/s on average, and its splittings were typically a quarter off, and too large for tin(II)."}, "notes": ["The parameters are for atoms at rest. Velocities are for the γ ray of 23.87 keV. The splitting has the sign of eQVzz, for the excited level's tabulated quadrupole moment Q of −132 mb (Stone, IAEA, INDC(NDS)-0833, 2021).", "The isomer shift is against CaSnO₃ or SnO₂, from the density at the nucleus by a straight line that is fitted to the measured shifts of 27 sites. How well it ranks similar crystals hasn't been tested.", "Spin–orbit coupling is left out, which can move the gradients at and beside Sn. In our tests it moved some heavy elements' by next to nothing, and Bi's in Bi₂Se₃ by over half.", "The remaining notes are on the crystal's structure and ground state.", "The gap of a halide in r²SCAN+rVV10 is typically 25 to 35% too narrow, by our tests."], "caution": "The crystal's structure or ground state is in some doubt; see the notes after the results.", "structure": {"cell": {"a": 5.221, "b": 5.136, "c": 5.758, "beta": 119.83}, "sites": [["Sn", "2a", 0, 0, 0], ["F", "4e", 0.1174, 0.1872, 0.3524], ["F", "4e", 0.3761, 0.6512, 0.6401]], "relaxed_in": "r²SCAN+rVV10", "starting_structure": "a calculated one from the Open Quantum Materials Database"}, "values": {"sites": {"Sn": {"isomer_shift_mm_per_s": -0.12, "quadrupole_splitting_mm_per_s": 2.24, "Vzz_1e21_V_per_m2": -26.9, "asymmetry": 0.13, "Vzz_axis": "towards a neighbouring F"}}}, "ground_state": {"method": "r²SCAN+rVV10", "program": "dft", "energy_above_hull_meV_per_atom": 30, "magnetic_order": "none"}, "notes_on_the_results": {"notes": ["By Löwdin's projections, Sn's valence shell holds 0.73 s and 1.17 p electrons, of which the p orbital along the axis of Vzz holds 0.39 electrons, and the two across it 0.39 each on average. These counts move charge from anions to cations, so they compare only between sites with like neighbours, and to about 0.03 electron. In our tests an imbalance of under 0.2 electron followed the gradient poorly. In a few test crystals an s electron was worth about +3.6 mm/s of shift, and a p electron −0.4.", "The remaining notes are on the crystal's structure and ground state.", "Started from a learned potential's guess instead, DFT relaxes the crystal into another form, with space group I4/mmm and 12.66 Å³ per atom, which is 30 meV per atom lower.", "The crystal lies 30 meV per atom above another structure of this formula, a measured one (COD 1528582) in space group I4/mmm."]}, "run_times": {"this_property": ["r²SCAN+rVV10 single point with electric field gradients (10 atoms, 288 k-points): 24 s on 4 vCPUs (Intel Xeon).", "r²SCAN+rVV10 single point (10 atoms, 288 k-points): 30 s on 4 vCPUs (Intel Xeon).", "Together these used 3.6 vCPU-minutes."]}}